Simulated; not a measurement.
{"formula": "LiEr2(SO4)2F3", "space_group": "Pbcn", "property": "effective masses", "method": {"name": "r²SCAN without spin–orbit coupling or phonons, as the bare bands' conductivity masses, averaged over each edge's carriers at 300 K", "program": "Our DFT code and BoltzTraP2 26.3.1"}, "notes": ["A carrier's mass is the harmonic mean over directions.", "The distance to the next band is the least at one k-point, among the states within 0.1 eV of the edge.", "A density-of-states mass gives the effective density of states at 300 K, and can lie under the conductivity mass where a band isn't parabolic.", "Real 4f levels, which are left out, can lie within the gap, and then take the place of a band edge.", "Coordinates of k are in the reciprocal axes of the conventional cell.", "The remaining notes are on the crystal's structure and ground state.", "Er is calculated as trivalent, with its 4f electrons held in the core, so their moment and levels are left out. Its PAW file is pslibrary's, regenerated with an added f projector that was set by agreement with VASP.", "The gap in r²SCAN is usually too narrow, but the 4f levels that are left out, above all Pr's and Tb's, can really lie inside a wide gap, and make the real one narrower still."], "caution": "Some of these results are doubtful; see the notes after them.", "structure": {"cell": {"a": 14.578, "b": 6.334, "c": 8.08}, "sites": [["Li", "4c", 0, 0.1278, 0.25], ["Er", "8d", 0.1005, 0.3927, 0.633], ["S", "8d", 0.164, 0.1053, 0.9928], ["O", "8d", 0.1094, 0.2405, 0.1076], ["O", "8d", 0.1129, 0.0952, 0.472], ["O", "8d", 0.1765, 0.2107, 0.8329], ["O", "8d", 0.2456, 0.4394, 0.5642], ["F", "4c", 0, 0.8257, 0.25], ["F", "8d", 0.0508, 0.4663, 0.3746]], "relaxed_in": "r²SCAN", "starting_structure": "a calculated one from the Materials Project"}, "values": {"electron_mass_mₑ": 1.9, "electron_masses_by_direction_mₑ": {"along a": 1.5, "along b": 2.0, "along c": 2.4}, "electron_density_of_states_mass_mₑ": 1.5, "effective_density_of_conduction_states_at_300_K_per_cm3": 4.7e+19, "conduction_bottom_at": "Γ", "distance_to_the_next_conduction_band_eV": 0.11, "hole_mass_mₑ": 19, "hole_masses_by_direction_mₑ": {"along c": 11, "along b": 22, "along a": 39}, "hole_density_of_states_mass_mₑ": 24, "effective_density_of_valence_states_at_300_K_per_cm3": 2.9e+21, "valence_top_at": "near k = (0, 0, 0.4)", "distance_to_the_next_valence_band_eV": 0.0}, "ground_state": {"method": "r²SCAN", "program": "our DFT code", "energy_above_hull_meV_per_atom": 0, "magnetic_order_without_4f_moments": "none"}, "notes_on_the_results": {"notes": ["A check of the slopes at some points suggests that the interpolation makes the holes about 11% too heavy."], "on_the_method": {"known_error": "We have no test on bands as narrow as its holes', whose masses depend strongly on the functional, and whose real carriers often hop as small polarons."}}, "run_times": {"this_property": ["Our DFT code, r²SCAN single point with band energies, 7 runs (64 atoms, 18 k-points): from 13 s (bands at 1 k-point) to 3.8 min (bands at 320 k-points) on 16 vCPUs (AMD EPYC), summing to 11 min.", "BoltzTraP2, band interpolation and Boltzmann transport (64 atoms, 32 bands, 301 irreducible k-points): 28 s on 4 vCPUs (AMD EPYC).", "Together these used 2.9 vCPU-hours."]}}